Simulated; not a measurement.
{"material": "amorphous Si₅₃Al₃₇La₁₀ oxide", "family": "silicate glasses and oxynitrides", "design": {"base": "Si", "second": "La", "second_percent": 10, "third": "Al", "third_percent": 37, "fourth": null, "fourth_percent": 0, "nitrogen": 0}, "nominal_atomic_percent": {"Al": 13.38, "La": 3.62, "O": 63.83, "Si": 19.17}, "method": "One cell of this glass, which learned potentials quenched from the melt and DFT then relaxed. One cell's values scatter about the glass's. Springs kept the hot anions from pairing. So fast a quench leaves more disorder than a real glass has, and the composition may really crystallise or unmix. VASP then calculated the cells in r²SCAN+rVV10 at one k-point, without spin. A cell counts as relaxed if no force is over 0.15 eV/Å. A learned potential proposes how the ions follow a strain or a field, and directions in which it slides are pinned. That can leave one cell's modulus a fifth too high. The moduli are Voigt's averages, an upper bound. Neighbours are counted within 1.32 times the cation's usual distance to its three nearest anions, and their means are over the cations. The mean bond length averages each kind of bond's median. The formation energy is from the elements' crystals and molecules, whose runs had their own cutoff and k-meshes, with no correction. The electrons' responses are plain r²SCAN's. The spectrum is of independent electrons on a finer mesh, with the empty bands raised by HSE06's shift. Tauc's line is fitted where α is 30,000 to 200,000 per cm, and no gap is given where it ends well below the cells' lowest transitions. The index is at 633 nm, from ε∞ in a finite field, with that spectrum's dispersion.", "check_against_measurements": {"summary": "Against measurements on dense films and bulk glasses of oxides and oxynitrides, this method's mean error, and its root-mean-square error in a change, were: density 1% low and 5% (45 cases); Young's modulus 18% low and 21% (29 cases); index 1% high and 3% (34 cases); dielectric constant κ 3% low and 37% (76 cases); Tauc gap 13% low and 23% (31 cases, and 1 with no value). Over amorphous materials of all sorts, they were 1% high and 2% for 50 bond lengths, and 1% high and 13% for 53 coordination numbers. No formation energy or thermal conductivity was compared.", "properties": {"density": {"bar": "met", "least_change_taken_as_resolved": "12%"}, "Young's modulus": {"bar": "missed, with an error in a change of 21% (23% among films), against a bar of 11% and 64% for predicting no change", "least_change_taken_as_resolved": "26%"}, "refractive index": {"bar": "missed, with an error in a change of 4.1% among films, against a bar of 3.5% and 19% for predicting no change", "least_change_taken_as_resolved": "7%"}, "dielectric constant κ": {"bar": "missed, with an error in a change of 37% (45% among films), against a bar of 15% and 90% for predicting no change", "least_change_taken_as_resolved": "57%"}, "Tauc gap": {"bar": "missed, with an error in a change of 23%, against a bar of 9% and 39% for predicting no change", "least_change_taken_as_resolved": "26%"}, "mean bond length": {"bar": "missed, with an error in a change of 2.7% among films, against a bar of 2% and 22% for predicting no change", "least_change_taken_as_resolved": "4%"}, "mean coordination number": {"bar": "missed, with an error in a change of 13% (15% among films), against a bar of 10% and 69% for predicting no change", "least_change_taken_as_resolved": "17%"}}}, "atoms_in_the_cell": {"Al": 13, "La": 3, "O": 64, "Si": 20}, "density_g_per_cm3": 2.982, "youngs_modulus_gpa": 92.849, "mean_coordination": 4.333, "mean_bond_length_angstrom": 1.804, "formation_energy_ev_per_atom": -3.127, "static_dielectric_constant": 6.565, "refractive_index": 1.596, "tauc_gap_ev": 6.576, "bulk_modulus_gpa": 60.477, "shear_modulus_gpa": 37.315, "electronic_dielectric_constant": 2.519, "hse06_gap_between_levels_at_gamma_ev": 5.792, "failures": [], "structure_from_the_learned_potential": {"cubic_cell_side_angstrom": 10.948, "positions_angstrom": {"Al": [[9.112, 8.092, 10.884], [0.953, 10.133, 7.549], [8.208, 4.237, 9.015], [2.45, 9.868, 10.44], [5.403, 9.185, 10.031], [4.98, 6.396, 3.706], [3.152, 6.373, 6.344], [0.726, 6.403, 0.952], [1.435, 2.272, 7.277], [4.055, 0.258, 1.96], [4.511, 4.427, 0.441], [7.437, 8.66, 4.014], [10.827, 0.971, 9.649]], "La": [[2.512, 2.156, 10.936], [6.821, 6.336, 6.253], [7.785, 5.327, 2.225]], "O": [[9.988, 4.793, 9.07], [1.892, 6.441, 5.14], [5.235, 3.51, 8.446], [5.261, 8.895, 0.759], [3.031, 1.636, 2.377], [4.161, 7.08, 2.38], [5.941, 3.781, 6.021], [9.65, 5.403, 6.619], [9.953, 7.834, 9.416], [4.653, 6.31, 5.409], [8.106, 5.033, 4.649], [0.701, 6.566, 7.837], [10.657, 4.927, 0.809], [3.391, 4.383, 10.031], [1.405, 1.878, 5.603], [3.292, 4.977, 7.366], [1.295, 9.028, 8.987], [8.558, 3.738, 10.652], [7.947, 6.796, 0.168], [2.633, 8.608, 0.703], [3.867, 9.721, 2.78], [8.201, 8.387, 5.644], [8.216, 9.565, 0.101], [6.66, 10.228, 4.037], [3.493, 7.781, 7.28], [5.116, 2.75, 0.29], [2.81, 2.515, 8.371], [3.873, 9.574, 9.198], [10.443, 9.454, 6.898], [1.518, 6.28, 2.454], [5.96, 1.286, 7.228], [5.308, 9.698, 7.066], [10.438, 7.782, 1.175], [7.202, 5.622, 8.816], [6.032, 7.714, 9.371], [9.436, 10.564, 4.801], [10.328, 10.181, 2.328], [1.511, 3.473, 3.505], [10.884, 1.437, 3.424], [7.942, 10.526, 6.989], [10.487, 5.772, 4.06], [2.594, 10.257, 6.968], [3.411, 4.108, 1.791], [0.709, 3.85, 7.377], [7.761, 3.128, 7.8], [5.782, 0.935, 2.115], [0.075, 2.64, 10.321], [1.266, 6.679, 10.306], [7.278, 1.185, 0.07], [6.406, 2.022, 4.323], [5.728, 4.733, 3.5], [6.53, 7.196, 3.896], [1.175, 0.207, 10.532], [5.812, 5.561, 0.245], [3.991, 3.108, 4.315], [8.336, 0.918, 2.871], [8.674, 8.234, 2.88], [7.162, 3.214, 1.883], [3.638, 0.186, 0.255], [9.209, 0.469, 9.468], [0.319, 8.168, 3.74], [0.572, 0.892, 8.02], [10.206, 3.358, 4.967], [6.599, 10.453, 9.217]], "Si": [[10.211, 8.597, 2.604], [6.405, 2.132, 1.013], [3.015, 3.132, 3.022], [6.455, 10.734, 7.536], [6.241, 2.869, 7.368], [3.751, 9.311, 7.546], [10.156, 3.983, 10.586], [6.829, 0.737, 3.431], [7.931, 10.901, 10.238], [10.869, 5.164, 7.689], [3.651, 3.929, 8.482], [0.557, 2.535, 4.432], [0.572, 7.55, 9.162], [9.754, 0.319, 3.379], [5.568, 3.417, 4.463], [9.073, 9.701, 6.139], [6.675, 6.465, 10.13], [0.937, 6.641, 3.893], [9.638, 4.856, 5.069], [3.942, 8.52, 1.677]]}}, "structure_relaxed_by_dft": {"cubic_cell_side_angstrom": 10.943, "positions_angstrom": {"Al": [[9.105, 8.094, 10.886], [0.949, 10.139, 7.556], [8.213, 4.227, 9.001], [2.45, 9.856, 10.438], [5.399, 9.18, 10.025], [4.99, 6.395, 3.712], [3.168, 6.377, 6.337], [0.715, 6.402, 0.949], [1.439, 2.265, 7.273], [4.042, 0.26, 1.98], [4.498, 4.44, 0.446], [7.438, 8.654, 4.007], [10.822, 0.976, 9.656]], "La": [[2.532, 2.146, 10.916], [6.863, 6.313, 6.248], [7.788, 5.341, 2.22]], "O": [[9.991, 4.782, 9.076], [1.91, 6.423, 5.134], [5.242, 3.519, 8.45], [5.263, 8.871, 0.757], [3.021, 1.637, 2.383], [4.16, 7.064, 2.386], [5.942, 3.781, 6.02], [9.631, 5.378, 6.626], [9.942, 7.844, 9.413], [4.678, 6.317, 5.418], [8.107, 5.01, 4.637], [0.68, 6.572, 7.82], [10.615, 4.94, 0.827], [3.382, 4.385, 10.028], [1.41, 1.861, 5.6], [3.294, 4.991, 7.37], [1.298, 9.022, 8.984], [8.542, 3.722, 10.641], [7.951, 6.787, 0.156], [2.629, 8.59, 0.704], [3.866, 9.707, 2.783], [8.206, 8.388, 5.635], [8.2, 9.561, 0.113], [6.663, 10.22, 4.031], [3.458, 7.788, 7.278], [5.099, 2.759, 0.291], [2.82, 2.515, 8.356], [3.868, 9.573, 9.197], [10.439, 9.461, 6.9], [1.516, 6.267, 2.445], [5.943, 1.291, 7.231], [5.295, 9.702, 7.061], [10.436, 7.782, 1.17], [7.212, 5.617, 8.8], [6.039, 7.717, 9.356], [9.438, 10.573, 4.793], [10.335, 10.178, 2.317], [1.512, 3.491, 3.524], [10.881, 1.451, 3.405], [7.931, 10.528, 6.978], [10.491, 5.764, 4.072], [2.584, 10.273, 6.967], [3.402, 4.112, 1.79], [0.719, 3.846, 7.379], [7.772, 3.118, 7.785], [5.769, 0.944, 2.12], [0.076, 2.636, 10.346], [1.249, 6.656, 10.291], [7.248, 1.184, 0.066], [6.42, 2.025, 4.325], [5.73, 4.736, 3.5], [6.543, 7.185, 3.878], [1.181, 0.197, 10.516], [5.8, 5.563, 0.223], [3.995, 3.108, 4.313], [8.333, 0.916, 2.848], [8.684, 8.229, 2.882], [7.152, 3.22, 1.884], [3.636, 0.172, 0.273], [9.203, 0.476, 9.479], [0.335, 8.162, 3.739], [0.564, 0.902, 8.024], [10.202, 3.339, 4.981], [6.593, 10.446, 9.211]], "Si": [[10.222, 8.595, 2.604], [6.389, 2.14, 1.014], [3.01, 3.137, 3.025], [6.445, 10.734, 7.531], [6.243, 2.871, 7.366], [3.739, 9.316, 7.541], [10.14, 3.977, 10.599], [6.828, 0.738, 3.427], [7.918, 10.898, 10.24], [10.865, 5.156, 7.692], [3.653, 3.935, 8.479], [0.563, 2.529, 4.433], [0.565, 7.547, 9.151], [9.755, 0.326, 3.364], [5.575, 3.417, 4.46], [9.071, 9.708, 6.13], [6.675, 6.461, 10.114], [0.948, 6.629, 3.891], [9.638, 4.837, 5.07], [3.942, 8.504, 1.679]]}}, "run_times": ["melt and quench on the learned potential PET-MAD-S 1.6 (with VASP's single points, to correct its pressure), 6 runs (97 to 102 atoms): 3,992 to 4,408 s each on 4 vCPUs (Intel Xeon).", "r²SCAN+rVV10 relaxation in VASP, 6 runs (97 to 102 atoms): 222 to 847 s each on 16 vCPUs (AMD EPYC, Intel Xeon).", "r²SCAN response to a field in VASP, 4 runs (97 to 102 atoms): 985 to 1,653 s each on 16 vCPUs (AMD EPYC, Intel Xeon).", "r²SCAN+rVV10 force constants in VASP, 4 runs (97 to 102 atoms): 397 to 529 s each on 16 vCPUs (AMD EPYC, Intel Xeon).", "r²SCAN+rVV10 elastic constants in VASP, 6 runs (97 to 102 atoms): 589 to 1,686 s each on 16 vCPUs (AMD EPYC, Intel Xeon).", "HSE06 levels in VASP, 4 runs (97 to 102 atoms): 71 to 345 s each on 16 vCPUs (AMD EPYC, Intel Xeon).", "r²SCAN optical spectrum in VASP, 4 runs (97 to 102 atoms): 355 to 450 s each on 16 vCPUs (AMD EPYC).", "r²SCAN response to a field in VASP (again, by damped steps, as the Born charges had missed their sum rule) (102 atoms): 1,210 s on 16 vCPUs (AMD EPYC)."]}